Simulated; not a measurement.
{"formula": "Sr2MgPtO6", "space_group": "R-3", "property": "lattice thermal conductivity", "of": {"temperature_K": 600}, "method": {"name": "the phonons' Boltzmann equation with three-phonon, four-phonon and isotope scattering but none by electrons or spins, and wave-like tunnelling between branches, on forces from r²SCAN", "program": "The DFT code, phono3py 4.13 and FourPhonon 1.3, with our own scripts for the force constants", "known_error": "In our tests near 300 K, some in PBEsol, crystals that were too anharmonic for this method or had imaginary modes came out at 0.3 to 4 times the measured value."}, "notes": ["The crystal is taken as perfectly ordered, and any mixing of its elements on one kind of site, as in a solid solution, would usually lower the conductivity, and greatly if their masses differ widely.", "The supercells' electrons are smeared by 0.2 eV, which weakens any anomaly that comes from the Fermi surface.", "Wavevectors q are in the reciprocal axes of the conventional cell.", "The values leave out spin–orbit coupling.", "The remaining notes are on the crystal's structure and ground state.", "Without a U, r²SCAN can turn an insulating oxide or halide with moments into a metal.", "The magnetic orders were compared without spin–orbit coupling, which is strong on Pt, and can change which is lowest.", "r²SCAN can give a metal moments that are too large, or that the real one lacks, and can choose the wrong order."], "caution": "Some of these results are doubtful; see the notes after them.", "values": {"conductivity_W_per_m_K": null}, "structure": {"cell": {"a": 5.608, "c": 13.559}, "sites": [["Sr", "6c", 0, 0, 0.25], ["Mg", "3a", 0, 0, 0], ["Pt", "3b", 0, 0, 0.5], ["O", "18f", 0.0088, 0.4626, 0.2485]], "relaxed_in": "r²SCAN", "starting_structure": "a calculated one from the Open Quantum Materials Database"}, "ground_state": {"method": "r²SCAN", "program": "dft", "energy_above_hull_meV_per_atom": 0, "magnetic_order": "ferromagnetic", "kind_of_order_is_decided_in_this_method": false}, "notes_on_the_results": {"notes": ["The conductivity isn't settled, since at 600 K the calculated widths of its phonons are on average 8.6% of their frequencies, and we trust this perturbation theory only up to 8%. Without four-phonon scattering, whose calculated rates are unsure once they are so high, the mean width would be 5.2%. The fitted force constants give no imaginary phonon.", "The solution itself came to 1.15 W/(m K), as a mean over directions. That and the figures below may be far off, and count as no values. In our tests, crystals that were too anharmonic mostly came out at 0.4 to 0.9 times their measured conductivities, but CuI at 4 times. The force constants were fitted to the forces in 142 randomly displaced supercells, without the long-range forces of Born charges, which need a gap.", "By direction, the solution came to 1.11 W/(m K) in the plane of a and b, and 1.23 along c.", "The forces are those of the ferromagnetic state that was calculated, at 0 K. Heat that the spins carry is left out, and so is their scattering of phonons. That scattering would lower the lattice's part, above all where the spins are disordered. In r²SCAN the crystal has no gap, or one of under 0.1 eV. Heat that electrons carry, which is most of a good metal's, is left out, and so is their scattering of phonons. In our test, InAs, InSb and black phosphorus, whose calculated gaps are under 0.1 eV, came within 13% of their measured conductivities. Cu, TiC and θ-TaN came within 15% of the lattice's part in published calculations that have that scattering, but W was 4 times as high. Al was about 2 to 3.5 times as high as published even without it. TiN, HfN, TaC and NbC, which were checked for their high values, were 4 to 9 times as high as published lattice parts.", "The heat capacity is 3.16 MJ/(m³ K). In displacements as large as classical thermal motion's, the cubic forces are 22% of the harmonic ones. The strongest bonds set that figure, which says little of a loosely held atom. Over all the modes, most of which carry little heat, the phonons' widths are on average 8.6% of their frequencies, and would be 5.2% without four-phonon scattering. Four-phonon collisions make 35% of the scattering of those that carry the heat.", "Half of the heat is carried by phonons below 87 cm⁻¹, and nine tenths below 402, in a spectrum that reaches 736 and whose widest gap runs from 420 to 558. Half is carried by free paths of over 0.95 nm, in modes that hold 5.7% of the heat capacity. Half is carried by phonons that are faster than 1.9 km/s, and half by those that live longer than 0.59 ps. These medians follow whichever modes still carry the heat, so more scattering can raise them.", "By frequency, in steps of 100 cm⁻¹ from zero, the shares of the heat are 56, 14, 5, 14, 2 and 4%, with 5% above 600. By branch, counted from the lowest at each wavevector, the first 6 carry 19, 26, 10, 3, 2 and 1%, and the other 24 together 40%.", "These are the 8 modes with the largest shares of the heat on this mesh of 1,215 wavevectors, each with its number of equivalent wavevectors, its frequency, speed and lifetime, and their joint share: branch 1 at q = (0, 1/9, 1/5), ×6, 28 cm⁻¹, 3.1 km/s, 3.1 ps, 1.3%; branch 1 at q = (1/9, 0, 0), ×6, 20 cm⁻¹, 3.2 km/s, 2.2 ps, 1.2%; branch 3 at q = (1/9, 0, 1/5), ×6, 52 cm⁻¹, 5.3 km/s, 0.95 ps, 1.2%; branch 2 at q = (1/9, 0, 0), ×6, 24 cm⁻¹, 3.4 km/s, 1.7 ps, 1.0%; branch 2 at q = (0, 1/9, 2/5), ×6, 40 cm⁻¹, 3.0 km/s, 3.1 ps, 0.9%; branch 3 at q = (0, 0, 1/5), ×2, 29 cm⁻¹, 5.7 km/s, 2.1 ps, 0.8%; branch 2 at q = (1/9, 0, 2/5), ×6, 39 cm⁻¹, 3.1 km/s, 2.4 ps, 0.7%; branch 3 at q = (1/9, 0, 2/5), ×6, 70 cm⁻¹, 4.9 km/s, 0.94 ps, 0.7%. The modes nearest Γ also stand for the longer waves that the mesh misses, so their shares, and those of the lowest frequencies, depend on the mesh. The four-phonon rates are sampled at random, so the lifetime and share of a mode that is scattered mostly that way can be far off.", "It would be 42% higher without four-phonon scattering, the same with one isotope of each element, and 1% lower by relaxation times, which treat every collision as resisting the flow. Tunnelling between modes gives 43% of it, or 0.49 W/(m K), which is left out of the shares of the heat above. Our own correction for the longest sound waves, which phono3py's mesh samples poorly, gives 2% of the conductivity. In grains of 100 nm, whose walls scatter every phonon, it is 1.13 W/(m K), or 98% as much. That includes 0.50 W/(m K) of tunnelling, which was calculated again with the walls' scattering added to the modes' widths. Of the heat in those grains, tunnelling aside, half is carried below 88 cm⁻¹ and nine tenths below 403, and the lowest three branches carry 54%. With tunnelling, the conductivity within such a grain is 1.09 W/(m K) along a, 1.09 along b and 1.21 along c. Tunnelling isn't calculated again for the mean values without four-phonon scattering and with one isotope of each element, but is held at 0.49 W/(m K).", "By the fitted force constants, the lowest optical mode at Γ is 47 cm⁻¹, with 94% of its kinetic energy on O; and the lowest mode of the waves that double the cell, at q = (0, 1/2, 1), is 50 cm⁻¹, with 60% of its kinetic energy on O and 40% on Sr. A mode can be low because its atoms are heavy, so these shares needn't show which atom is held most loosely.", "At 600 K its phonons are strongly damped. Heat then also shifts their frequencies, which is left out, and can change the value by a third or more.", "A separate calculation of its harmonic spectrum, by frozen waves, found no imaginary mode at its own wavevectors.", "The remaining notes are on the crystal's structure and ground state.", "The magnetic order is undecided, since the lowest states are too close to rank with confidence.", "By the formula's charges, its Pt has four 5d electrons, and in an octahedron spin–orbit coupling usually leaves such an ion with no moment (J = 0). So the real crystal may well have no moments on Pt, and no order of them. In our tests K₂OsBr₆ and Ba₂YIrO₆ kept their moments even with the coupling, though both are really non-magnetic (Warzanowski et al., doi:10.1103/PhysRevB.108.125120, 2023; and Hammerath et al., arXiv:1707.06027, 2017)."]}, "run_times": {"this_property": ["Drawing of randomly displaced supercells: 1 s on 4 vCPUs (AMD EPYC).", "r²SCAN single point, 146 runs (spin-polarised): from 19 s (30 atoms, 50 k-points) to 2.0 min (50 atoms, 98 k-points) on 16 vCPUs, summing to 1.7 h.", "phono3py and FourPhonon, phonon Boltzmann transport with three-phonon scattering and randomly sampled four-phonon processes, after a fit of force constants to given forces (10 atoms, 1,215 three-phonon q-points): 6.0 min on 16 vCPUs (AMD EPYC).", "Together these used 29 vCPU-hours."]}}